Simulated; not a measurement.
{"material": "amorphous SiO₂/largely crystalline HfO₂ with an oxide layer of In, at 3.6×10¹⁴ cations/cm²", "family": "thinner and thicker dipole layers between amorphous silica and largely crystalline hafnia", "design": {"dopant": "In", "codopant": null, "share": 50, "cations": 4}, "added_cations_1e14_per_cm2": {"In": 3.63}, "method": "Learned potentials made this structure. NEP89 quenched the two films, and PET-MAD relaxed them, and then, with every mass set to 25 u, melted the middle of the stack at 5000 K, held it at 3200 K for 4.5 ps, cooled it to 1400 K in 9 ps and then to 100 K, and relaxed it. r²SCAN at 500 eV (PAW, Γ point, dipole correction) then relaxed it for up to 12 steps, towards 0.12 eV/Å. Atoms tagged 0 stayed where the potentials put them, and those tagged 2 moved as one body. The undoped stacks' and crystalline oxides' values were calculated beforehand in the DFT code, with the same PAW files. A threshold shift is the vacuum step of a blank, which is the same stack with a layer of HfO₂, less this stack's. The blank's layer has as many cations as this one. What HSE06 adds to the blank is taken from a blank with eight. No cell was tested for whether bonds still join the silica to the hafnia.", "check_against_measurements": "At this dose the method failed its check. With La, Al and Y, mean shifts from the blank were 0.165 V off, where predicting no shift gives 0.166, though the three came out in the measured order. From the stack with no layer, which wasn't the check's zero, they were 0.05 V off. The measured values were interpolated or scaled from other doses, and the other elements and quantities are unchecked at this one. No measured shift was compared for In.", "limits": "There is no silicon channel, gate metal or fixed charge, and the layer was put at the interface by hand. The potentials have no explicit long-range electrostatics. PET-MAD's energies favour large dipoles more than r²SCAN's do, so it probably exaggerates differences between layers. The slab's free faces can set its gap. The melt's height is fixed by an assumed volume for each oxide, which the added thickness mostly repeats.", "note": "This is one small glass. Its step scatters from glass to glass by 0.6 to 1.2 V, depending on the layer, so only the mean of many is a prediction. A state's shares are as the DFT code divides it among the atoms, and another division would give other shares.", "zero_of_the_shifts": "The blank only adds HfO₂ to HfO₂, which should shift nothing, yet its vacuum step lies 0.21 ± 0.05 V from that of the stack with no layer, for an unknown cause. So the zero of these shifts is unsure by about that much, and those from the blank were mostly more negative than the measured ones. This layer's mean shift is negative from the blank and positive from the stack with no layer, so the calculation doesn't show which way it moves a threshold.", "threshold_shift_of_all_cells_V": {"mean": -0.152, "standard_error": 0.062, "cells": 127, "mean_from_the_stack_with_no_layer": 0.06}, "r2SCAN": {"vacuum_step_hafnia_less_silica_eV": -1.316, "slab_gap_eV": 3.625, "highest_filled_state_shares": {"O": 0.96, "Si": 0.01, "Hf": 0.02, "In": 0.01}, "lowest_empty_state_shares": {"O": 0.56, "Si": 0.04, "Hf": 0.05, "In": 0.36}, "threshold_shift_V": -0.065, "largest_force_left_eV_per_angstrom": 0.056, "dopants": {"In": {"effective_coordination_number": 4.63, "oxygen_bond_angstrom": 2.1, "share_of_its_oxygens_on_Si": 0.39, "share_of_its_oxygens_on_Hf": 0.67}}, "Si_O_Si_bridges": 44, "oxygens_on_one_Si": 8, "O_O_bonds": 0}, "structure_from_the_learned_potentials": {"cell_angstrom": [10.5, 10.5, 28.0], "elements": "O O Si O O O O O O O Si O O O Si Si O O Si Si O O Si Si O O Si O Si Si O Si Si Si Si Si O Si Si O Si O Si O O O O O Si O O O O O O Si O O O O O O O Si O O Si O O O O O Hf O O Hf O O O O O Hf Hf Hf O Hf O O O O Hf O O O Hf O O Hf Hf O O O O O O O Hf O O O Hf Hf Hf O O O O O O O O Hf O O O Hf Hf Hf O Hf O Hf O O Hf O O O O Hf Hf Hf O O O O O O O In In In In O", "tags": "0101110100101101000010010111110001110000000001010000111101111101111110002112122122111122222122111122112112122111211221212211211212222112112212211111111111", "positions_angstrom": [[8.918, 8.432, 8.534], [3.047, 0.696, 12.17], [9.775, 1.052, 7.301], [7.701, 9.973, 10.287], [10.289, 9.007, 10.527], [5.801, 0.957, 11.494], [4.837, 8.443, 8.132], [8.322, 6.056, 13.565], [6.283, 1.078, 8.748], [0.777, 1.049, 6.714], [8.608, 7.425, 12.721], [5.702, 6.305, 5.704], [0.562, 0.775, 11.557], [4.948, 6.487, 10.121], [7.134, 6.383, 6.576], [1.58, 1.02, 12.831], [3.78, 4.45, 5.449], [2.109, 9.531, 5.589], [1.842, 8.138, 6.43], [5.511, 2.351, 8.103], [7.695, 8.521, 13.508], [2.535, 3.349, 7.403], [4.111, 5.93, 6.1], [8.82, 3.394, 10.526], [6.579, 3.515, 7.88], [2.023, 8.78, 11.984], [0.43, 1.546, 10.12], [3.267, 5.87, 12.024], [0.682, 8.047, 11.46], [8.734, 8.746, 10.096], [4.159, 5.885, 7.724], [8.142, 3.76, 7.602], [2.794, 3.078, 8.972], [0.868, 3.988, 13.626], [1.935, 5.388, 11.087], [8.417, 4.438, 13.315], [8.94, 2.442, 7.001], [2.239, 0.499, 6.287], [9.228, 8.556, 6.944], [8.087, 7.658, 6.174], [5.133, 6.892, 8.567], [8.111, 5.044, 6.577], [3.501, 2.99, 6.138], [4.367, 2.756, 9.172], [4.866, 2.257, 6.628], [10.369, 2.975, 10.589], [2.849, 6.98, 5.781], [5.22, 4.182, 11.689], [3.508, 9.333, 8.462], [3.264, 0.193, 7.568], [6.653, 6.576, 8.119], [2.259, 8.384, 7.999], [8.239, 7.542, 11.105], [1.206, 6.745, 10.598], [9.81, 3.907, 14.0], [3.364, 9.681, 11.656], [0.204, 7.961, 6.487], [2.402, 4.4, 9.9], [7.9, 2.084, 10.633], [5.623, 6.667, 12.676], [4.414, 9.041, 12.701], [1.53, 2.542, 13.358], [8.663, 4.085, 9.113], [6.871, 0.869, 10.299], [3.587, 9.638, 10.05], [8.507, 4.422, 11.69], [4.939, 5.738, 11.577], [1.895, 1.832, 9.488], [1.732, 4.776, 14.754], [9.102, 10.183, 6.692], [2.8, 1.732, 5.356], [9.939, 0.973, 8.921], [10.297, 8.037, 22.217], [5.054, 10.426, 18.899], [6.811, 7.718, 16.8], [6.797, 2.789, 22.22], [10.27, 5.211, 16.939], [1.55, 4.082, 22.592], [3.297, 1.314, 20.83], [10.291, 0.018, 17.122], [10.295, 9.288, 20.634], [3.297, 2.787, 22.218], [5.106, 1.065, 16.406], [10.291, 9.023, 18.446], [1.399, 0.112, 14.157], [5.791, 8.246, 13.953], [8.547, 1.643, 22.644], [3.297, 6.564, 20.832], [6.798, 6.564, 20.832], [8.545, 9.332, 22.592], [8.547, 5.451, 21.119], [8.568, 5.182, 18.998], [10.298, 6.566, 20.828], [1.546, 1.641, 22.642], [1.493, 1.315, 17.427], [4.831, 7.875, 18.361], [10.239, 7.745, 16.852], [10.285, 3.892, 18.468], [3.297, 8.038, 22.219], [5.046, 1.641, 22.643], [1.74, 7.985, 18.336], [8.507, 8.052, 18.753], [10.296, 1.315, 20.831], [1.511, 5.262, 18.889], [4.924, 9.598, 15.276], [5.048, 6.891, 22.644], [5.266, 6.351, 17.076], [6.796, 9.287, 20.635], [10.296, 4.038, 20.637], [6.986, 10.463, 16.838], [6.781, 9.118, 18.356], [8.548, 1.243, 17.416], [6.798, 8.036, 22.219], [6.89, 5.146, 16.973], [5.066, 4.876, 18.874], [5.043, 4.082, 22.592], [8.543, 4.084, 22.594], [2.196, 7.534, 15.334], [6.797, 1.314, 20.832], [6.551, 2.34, 17.31], [8.549, 6.891, 22.644], [5.047, 0.201, 21.119], [8.487, 0.01, 18.983], [1.584, 0.008, 19.008], [3.297, 4.038, 20.634], [3.172, 4.014, 18.458], [6.943, 3.882, 18.528], [1.546, 0.202, 21.116], [1.511, 2.748, 18.815], [5.047, 5.452, 21.12], [5.046, 9.332, 22.592], [8.545, 0.203, 21.119], [6.796, 4.036, 20.636], [5.036, 1.831, 14.69], [3.352, 9.261, 18.558], [1.545, 9.332, 22.59], [10.302, 2.443, 16.952], [3.015, 10.402, 16.838], [3.297, 9.286, 20.635], [10.297, 2.788, 22.22], [1.363, 6.491, 16.971], [1.546, 5.452, 21.12], [1.546, 6.891, 22.644], [8.606, 2.686, 18.813], [7.26, 3.498, 13.848], [3.303, 5.495, 17.018], [4.894, 6.737, 15.122], [0.989, 4.794, 12.225], [10.246, 7.642, 12.736], [3.171, 6.083, 14.198], [2.866, 9.452, 14.901], [5.751, 2.519, 12.855], [8.552, 6.532, 17.218], [3.514, 2.38, 17.29]]}, "structure_after_r2SCAN": {"cell_angstrom": [10.5, 10.5, 28.0], "elements": "O O Si O O O O O O O Si O O O Si Si O O Si Si O O Si Si O O Si O Si Si O Si Si Si Si Si O Si Si O Si O Si O O O O O Si O O O O O O Si O O O O O O O Si O O Si O O O O O Hf O O Hf O O O O O Hf Hf Hf O Hf O O O O Hf O O O Hf O O Hf Hf O O O O O O O Hf O O O Hf Hf Hf O O O O O O O O Hf O O O Hf Hf Hf O Hf O Hf O O Hf O O O O Hf Hf Hf O O O O O O O In In In In O", "tags": "0101110100101101000010010111110001110000000001010000111101111101111110002112122122111122222122111122112112122111211221212211211212222112112212211111111111", "positions_angstrom": [[8.918, 8.432, 8.534], [3.078, 0.638, 12.208], [9.775, 1.052, 7.301], [7.75, 9.969, 10.281], [10.329, 9.016, 10.518], [5.747, 0.856, 11.416], [4.837, 8.443, 8.132], [8.436, 6.006, 13.607], [6.283, 1.078, 8.748], [0.777, 1.049, 6.714], [8.654, 7.392, 12.709], [5.702, 6.305, 5.704], [0.583, 0.759, 11.529], [4.925, 6.536, 10.103], [7.134, 6.383, 6.576], [1.605, 1.084, 12.769], [3.78, 4.45, 5.449], [2.109, 9.531, 5.589], [1.842, 8.138, 6.43], [5.511, 2.351, 8.103], [7.76, 8.479, 13.494], [2.535, 3.349, 7.403], [4.111, 5.93, 6.1], [8.747, 3.397, 10.526], [6.579, 3.515, 7.88], [2.022, 8.835, 12.09], [0.403, 1.567, 10.124], [3.349, 5.818, 11.949], [0.723, 8.068, 11.459], [8.772, 8.734, 10.098], [4.159, 5.885, 7.724], [8.142, 3.76, 7.602], [2.794, 3.078, 8.972], [0.726, 3.949, 13.397], [1.998, 5.448, 11.007], [8.302, 4.41, 13.21], [8.94, 2.442, 7.001], [2.239, 0.499, 6.287], [9.228, 8.556, 6.944], [8.087, 7.658, 6.174], [5.133, 6.892, 8.567], [8.111, 5.044, 6.577], [3.501, 2.99, 6.138], [4.367, 2.756, 9.172], [4.866, 2.257, 6.628], [10.291, 2.96, 10.66], [2.849, 6.98, 5.781], [5.263, 4.166, 11.506], [3.508, 9.333, 8.462], [3.264, 0.193, 7.568], [6.653, 6.576, 8.119], [2.259, 8.384, 7.999], [8.312, 7.512, 11.089], [1.345, 6.852, 10.545], [9.686, 3.647, 13.638], [3.432, 9.656, 11.63], [0.204, 7.961, 6.487], [2.388, 4.424, 9.841], [7.83, 2.088, 10.66], [5.895, 6.612, 12.52], [4.476, 8.884, 12.544], [1.637, 2.663, 13.076], [8.663, 4.085, 9.113], [6.866, 0.826, 10.278], [3.511, 9.65, 10.03], [8.335, 4.502, 11.591], [5.044, 5.734, 11.513], [1.868, 1.871, 9.508], [1.397, 4.711, 14.664], [9.102, 10.183, 6.692], [2.8, 1.732, 5.356], [9.939, 0.973, 8.921], [10.036, 7.874, 21.609], [4.802, 10.296, 18.28], [6.536, 7.606, 16.056], [6.535, 2.626, 21.611], [9.932, 5.043, 16.364], [1.288, 3.92, 21.983], [3.036, 1.151, 20.222], [10.022, -0.167, 16.533], [10.034, 9.126, 20.025], [3.036, 2.625, 21.609], [4.847, 0.883, 16.006], [10.032, 8.858, 17.858], [1.353, 0.358, 14.198], [5.847, 8.104, 13.945], [8.286, 1.481, 22.035], [3.036, 6.402, 20.223], [6.537, 6.401, 20.223], [8.284, 9.17, 21.983], [8.286, 5.289, 20.51], [8.31, 5.021, 18.411], [10.037, 6.404, 20.219], [1.285, 1.479, 22.033], [1.206, 1.105, 16.726], [4.661, 7.74, 17.851], [9.999, 7.585, 16.263], [10.012, 3.704, 17.861], [3.036, 7.875, 21.61], [4.785, 1.479, 22.035], [1.476, 7.804, 17.795], [8.213, 7.866, 18.082], [10.035, 1.152, 20.223], [1.236, 5.08, 18.274], [4.705, 9.457, 15.028], [4.786, 6.729, 22.035], [5.016, 6.166, 16.652], [6.535, 9.125, 20.027], [10.035, 3.876, 20.029], [6.801, 10.297, 16.251], [6.539, 8.981, 17.756], [8.303, 1.09, 16.828], [6.537, 7.874, 21.61], [6.64, 5.008, 16.428], [4.818, 4.705, 18.312], [4.782, 3.92, 21.984], [8.282, 3.921, 21.985], [1.986, 7.407, 14.918], [6.536, 1.152, 20.223], [6.317, 2.15, 16.822], [8.288, 6.729, 22.035], [4.786, 0.039, 20.51], [8.241, -0.171, 18.394], [1.304, -0.158, 18.4], [3.035, 3.875, 20.025], [2.906, 3.811, 17.878], [6.717, 3.719, 17.964], [1.284, 0.039, 20.508], [1.236, 2.569, 18.125], [4.785, 5.289, 20.511], [4.785, 9.169, 21.983], [8.284, 0.04, 20.51], [6.535, 3.874, 20.027], [4.804, 1.745, 14.332], [3.073, 9.067, 17.985], [1.284, 9.17, 21.981], [10.002, 2.276, 16.312], [2.771, 10.227, 16.358], [3.036, 9.124, 20.026], [10.036, 2.625, 21.611], [1.057, 6.291, 16.43], [1.285, 5.29, 20.511], [1.284, 6.729, 22.035], [8.372, 2.511, 18.246], [7.102, 3.546, 13.764], [3.106, 5.34, 16.487], [4.687, 6.548, 14.725], [0.972, 4.941, 12.135], [10.293, 7.61, 12.711], [2.976, 5.817, 14.032], [2.697, 9.26, 14.436], [5.679, 2.508, 12.668], [8.285, 6.381, 16.508], [3.299, 2.216, 16.747]]}, "run_times": ["melt and quench of 2 cells with the learned potential PET-MAD, 64 runs (154 atoms): 1,990 to 5,156 s each on 4 vCPUs (AMD EPYC, Intel Xeon).", "r²SCAN relaxation, 127 runs (154 atoms): 94 to 569 s each on 16 vCPUs (AMD EPYC, Intel Xeon).", "HSE06 single point, 4 runs (154 atoms): 332 to 412 s each on 16 vCPUs (AMD EPYC)."]}